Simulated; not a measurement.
{"fragment": "Al(CH3)2", "formula": "AlC2H6", "face": "Mo(111)", "about": "Part of a network of reactions for the thermal atomic layer deposition of Mo on itself. The slab was cut from the crystal at rev-vdW-DF2's lattice (a = 3.149 Å), and is 9.7 Å thick, with its lowest 50% of atoms held. In rev-vdW-DF2 its surface energy is 8% above that of the lowest face that was tried, (110). In rev-vdW-DF2's tests of this slab with Cl, CO and an adatom, a finer k-mesh than the energies' moved an energy of adsorption by up to 0.03 eV (1.5%), a wider cell (where the site was the same) by 0.010 eV (0.6%), and more held layers by 0.06 eV (3.7%), where the percentages are of those energies' mean size.", "method": "Plane-wave PAW DFT. rev-vdW-DF2 made the structures and vibrations, from starts that learned potentials proposed, and r²SCAN+rVV10, optB88-vdW and RPBE are single points on those structures. optB88-vdW is close kin to rev-vdW-DF2, so their agreement shows little, and RPBE has no dispersion, so it binds large fragments too weakly. A star marks what is adsorbed. Each fragment is alone in its cell on a clean face, where a film that grows is crowded and rough. Energies are electronic, with no zero-point energy unless they say so. The slab is Mo84, with its lowest 42 atoms held, in a cell of 1.20 nm² by 27.5 Å, with a dipole correction. Its k-mesh is 2×2 shifted for structures and 3×3 shifted for energies, which are extrapolated from a Gaussian smearing of 0.2 eV. Each energy had a search for lower electronic states. rev-vdW-DF2's also tested for a magnet, and the other methods have spin only where it found one. Free molecules and solids were relaxed in rev-vdW-DF2 too, in cells and meshes of their own, and each method has one cutoff for them and the slab. Atoms count as bonded within 1.22 times the sum of their covalent radii plus 0.1 Å, and hollows of different stacking aren't told apart. Wavenumbers are with the slab held still, so by the reduced mass the stretch of a bond to one of its atoms is too low, by up to about half where that atom is much the lighter.", "search": "The learned potential PET-MAD relaxed 112 starts, which were made by docking it at random sites. It then tried 64 changes to the lowest. Another learned potential relaxed 144 more starts. DFT relaxed 6 of the proposed structures. Its state came from none of those searches' starts, but from a second search or a saddle's descent.", "known_errors": ["Against 9 binding energies of H, O and small molecules on Ru, Rh and Ir, derived from measurements, the mean absolute error was 0.33 eV (29% of the mean size) in rev-vdW-DF2, 0.49 (43%) in r²SCAN+rVV10, 0.33 (29%) in optB88-vdW and 0.29 (25%) in RPBE. In rev-vdW-DF2, all of them were too strong. RPBE's error is mostly that of NH₃ and two alkanes, which it binds too weakly or not at all. In rev-vdW-DF2, 7 differences between them of over 0.2 eV (0.61 on average) were 25% off, and 100% had the right sign. So rev-vdW-DF2 missed our pass mark (0.2 eV and 25%, with differences under 50% off and 85% right in sign). Trends between faces are barely tested. No measured case had a halogen, a precursor or a large ligand, or was on Mo or a compound.", "In all 26 whole reactions that were checked against tabulated enthalpies (of metal halides, carbonyls and RuO₄), all four methods put the way from the gaseous precursor to the film too far uphill, by a mean 1.6 to 1.9 eV a molecule (47% to 57% of the mean size). Their spread doesn't show this error, and how it's shared among the steps is unknown.", "A random 75 early fragments were searched again, about three times as hard and from another seed. In rev-vdW-DF2 that found a state over 0.1 eV lower (3% of a mean formation energy) in 6 of them, by at most 0.8 eV. The larger ones among them had had about 50 to 65 starts on PET-MAD, where later ones have 112."], "first_starts_that_became_something_else_on_PET-MAD": {"Al(CH3)* + CH3*": 8}, "formation_energy_eV": {"reaction": "Al(solid) + 2 CH4(g) → Al(CH3)2* + H2(g)", "rev-vdW-DF2": -1.08, "r²SCAN+rVV10": -1.33, "optB88-vdW": -1.09, "RPBE": -0.2, "range": "1.13 eV, 122% of their mean size (0.25 eV without RPBE)", "signs": "agree"}, "in_rev-vdW-DF2": {"bonded": "Al to 7 Mo; C to 1 Mo (×2)", "bonds_to_the_slab_Å": {"Al1–Mo(s)": [2.64, 2.71, 2.71, 2.84, 3.06, 3.1, 3.12], "C2–Mo(s)": [2.33], "C6–Mo(s)": [2.31]}, "own_bonds_Å": {"Al1–C2": 2.17, "C2–H3": 1.12, "C2–H4": 1.11, "C2–H5": 1.1, "Al1–C6": 2.18, "C6–H7": 1.1, "C6–H8": 1.11, "C6–H9": 1.12}, "bader_charge_e": 0.03, "bader_charges_e": {"Al1": 1.34, "C2": -0.7, "H3": 0.01, "H4": 0.02, "H5": 0.02, "C6": -0.7, "H7": 0.02, "H8": 0.02, "H9": 0.01}, "work_function_eV": {"clean": 4.27, "with_it": 3.89}, "d_band_centre_of_the_bonded_atoms_when_clean_eV": -0.17, "largest_move_of_a_slab_atom_Å": 0.15, "wavenumbers_cm-1": "103 117 149 185 194 202 246 277 311 417 420 483 531 593 627 1164 1175 1349 1363 1373 1384 2806 2814 2912 2918 2961 2964", "structure_Å": "Al1 0.00 0.00 1.05; C2 -0.42 1.72 2.30; H3 0.07 2.72 2.25; H4 0.20 1.21 3.06; H5 -1.44 1.82 2.72; C6 -1.05 -1.44 2.30; H7 -2.04 -1.16 2.71; H8 -0.29 -1.19 3.07; H9 -0.97 -2.55 2.25; Mo(s) 0.05 0.00 -1.59; Mo(s) 1.73 1.92 -0.69; Mo(s) -2.45 0.48 -0.72; Mo(s) 0.89 -2.41 -0.69; Mo(s) -0.82 2.41 0.11; Mo(s) 2.59 -0.49 0.00; Mo(s) -1.65 -1.93 0.12"}, "run_times": ["a search for a fragment's poses with the learned potential PET-MAD (93 atoms): 916 s on 16 vCPUs (Intel Xeon).", "relaxations with a learned potential, and not DFT (93 atoms): 24 s on one shared H100.", "rev-vdW-DF2 relaxation of a slab, 7 runs (84 to 93 atoms): 71 to 375 s each on 16 vCPUs (AMD EPYC, Intel Xeon).", "rev-vdW-DF2 single point on a slab, with a search for lower electronic states, 3 runs (84 to 93 atoms): 73 to 647 s each on 16 vCPUs (AMD EPYC, Intel Xeon).", "r²SCAN+rVV10 single point on a slab, with a search for lower electronic states, 2 runs (84 to 93 atoms): 220 to 456 s each on 16 vCPUs (AMD EPYC, Intel Xeon).", "optB88-vdW single point on a slab, with a search for lower electronic states, 2 runs (84 to 93 atoms): 70 to 102 s each on 16 vCPUs (AMD EPYC).", "RPBE single point on a slab, with a search for lower electronic states, 2 runs (84 to 93 atoms): 67 to 80 s each on 16 vCPUs (AMD EPYC).", "rev-vdW-DF2 force constants of an adsorbate by finite differences in the DFT code, 2 runs (93 atoms): 546 to 1,541 s each on 16 vCPUs (AMD EPYC, Intel Xeon)."]}